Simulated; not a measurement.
{"formula": "Cu2Cr3GeS8", "space_group": "R-3m", "property": "Raman spectrum", "method": {"name": "harmonic modes at Γ, from force constants by displacements in r²SCAN", "program": "The DFT code, with our own scripts for the modes and their symmetries", "known_error": "In our tests on 8 metals, half of 23 measured Raman lines were met within 2.1%, but three were 13 to 15% off."}, "notes": ["Only a few kinds of bond are examined in naming a mode's motion, so it may also stretch others.", "The lines' areas aren't calculated.", "Scattering by magnons is left out.", "The k-points can move a metal's low modes far: in our tests a denser mesh raised one by half in one metal, and made a large imaginary one real in another.", "The remaining notes are on the crystal's structure and ground state.", "Without a U, r²SCAN can turn an insulating sulfide or selenide with moments into a metal, as r²SCAN did GaV₄S₈ in our tests, though most such metals had no gap in HSE06 either.", "r²SCAN can give a metal moments that are too large, or that the real one lacks, and can choose the wrong order."], "caution": "Some of these results are doubtful; see the notes after them.", "structure": {"cell": {"a": 6.971, "c": 17.23}, "sites": [["Cu", "6c", 0, 0, 0.3728], ["Cr", "9d", 0.5, 0, 0.5], ["Ge", "3a", 0, 0, 0], ["S", "6c", 0, 0, 0.2417], ["S", "18h", 0.1578, 0.8422, 0.0867]], "relaxed_in": "r²SCAN", "starting_structure": "a guess, made by putting other elements into another crystal's structure, and relaxing or resizing it with learned potentials"}, "values": {"lines_allowed_by_symmetry": 9, "strongest_line_cm-1": null, "strongest_line_percent_of_area": null, "strongest_line_efficiency_1e-9_per_cm_per_sr": null, "total_efficiency_1e-9_per_cm_per_sr": null, "lines": [{"frequency_cm-1": 124, "symmetry": "Eg", "kinetic_energy_and_motion": "Cu 91%"}, {"frequency_cm-1": 131, "symmetry": "A1g", "kinetic_energy_and_motion": "Cu 89%"}, {"frequency_cm-1": 236, "symmetry": "Eg", "kinetic_energy_and_motion": "S 100%"}, {"frequency_cm-1": 252, "symmetry": "Eg", "kinetic_energy_and_motion": "S 100%; stretches Cr–S"}, {"frequency_cm-1": 284, "symmetry": "A1g", "kinetic_energy_and_motion": "S 96%"}, {"frequency_cm-1": 286, "symmetry": "Eg", "kinetic_energy_and_motion": "S 95%"}, {"frequency_cm-1": 335, "symmetry": "A1g", "kinetic_energy_and_motion": "S 93%; stretches Cu–S"}, {"frequency_cm-1": 335, "symmetry": "Eg", "kinetic_energy_and_motion": "S 97%; stretches Cu–S and Cr–S"}, {"frequency_cm-1": 384, "symmetry": "A1g", "kinetic_energy_and_motion": "S 100%; stretches Cu–S and Cr–S"}], "optical_modes_by_where_symmetry_allows_them": {"Raman": "4A1g + 5Eg", "infrared": "6A2u + 8Eu", "neither Raman nor infrared": "2A1u + A2g"}}, "ground_state": {"method": "r²SCAN", "program": "dft", "energy_above_hull_meV_per_atom": 0, "magnetic_order": "antiferromagnetic"}, "notes_on_the_results": {"notes": ["In r²SCAN the crystal has no gap, so any laser would be in resonance.", "A separate calculation of its harmonic spectrum, by frozen waves, found no imaginary mode at its own wavevectors."]}, "run_times": {"this_property": ["r²SCAN finite-difference Γ-point phonons with their ground state (28 atoms, 196 k-points, spin-polarised): 29 min on 16 vCPUs (AMD EPYC)."]}}